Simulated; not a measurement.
{"formula": "Ag4Te2SeS5", "space_group": "Amm2", "property": "plasma frequency and Fermi velocity", "method": {"name": "r²SCAN+rVV10", "program": "The DFT code and BoltzTraP2 26.3.1", "known_error": "In our tests on 28 metals, its plasma frequencies missed the measured ones by 13% in the median and were mostly too high, most of all in the magnets Fe and FeSn, at 1.7 and 2.6 times the measured."}, "notes": ["BoltzTraP2 interpolated the bands from 352 irreducible k-points. The sums over the Fermi surface are at 300 K, without spin–orbit coupling. The plasma frequency is Drude's, unscreened. All electrons are taken to have one mean free path λ, which isn't calculated. Correlations that make electrons heavier are left out."], "caution": "The crystal's structure or ground state is in some doubt; see the notes after the results.", "values": {"plasma_frequency_eV": 1.32, "rms_fermi_velocity_1e5_m_per_s": 2.77, "resistivity_times_mean_free_path_1e-16_ohm_m2": 82.2, "lowest_plasma_frequency_eV": 0.7, "highest_plasma_frequency_eV": 2.02, "resistivity_times_mean_free_path_along_best_axis_1e-16_ohm_m2": 36.3, "resistivity_times_mean_free_path_along_worst_axis_1e-16_ohm_m2": 246}, "structure": {"cell": {"a": 7.75, "b": 17.143, "c": 4.435}, "sites": [["Ag", "4c", 0.2828, 0, 0], ["Ag", "4d", 0, 0.1099, 0.3215], ["Te", "4e", 0.5, 0.1581, 0.3981], ["Se", "2a", 0, 0, 0.7021], ["S", "2b", 0.5, 0, 0.4476], ["S", "8f", 0.2687, 0.1499, 0.0469]], "relaxed_in": "r²SCAN+rVV10", "starting_structure": "a calculated one from the Alexandria database"}, "ground_state": {"method": "r²SCAN+rVV10", "program": "dft", "energy_above_hull_meV_per_atom": 85, "magnetic_order": "none"}, "notes_on_the_results": {"notes": ["The plasma frequency is 2.02 eV along a, 0.82 along c and 0.70 along b, with a root mean square of 1.32. On their own k-mesh, these sums have 0.21 states per eV and atom at the Fermi level.", "The resistivity times λ is 36.3 × 10⁻¹⁶ Ω m² along a, 203 along c and 246 along b, with a harmonic mean of 82.2.", "The remaining notes are on the crystal's structure and ground state.", "The crystal's relaxation moved far from the starting structure."]}, "run_times": {"this_property": ["r²SCAN+rVV10 single point with band energies, 5 runs (12 atoms, 160 k-points): from 17 s (bands at 64 k-points) to 54 s (bands at 320 k-points) on 16 vCPUs (AMD EPYC), summing to 2.9 min.", "BoltzTraP2, band interpolation and Boltzmann transport, 3 runs (12 atoms, 2 bands): from 2 s (64 irreducible k-points) to 4 s (352 irreducible k-points) on 4 vCPUs (AMD EPYC), summing to 8 s.", "Together these used 46 vCPU-minutes."]}}